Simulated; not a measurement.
{"formula": "C4H6MnN6O3", "space_group": "P2_1/c", "property": "magnetic ordering temperature, exchange couplings and magnons", "method": {"name": "r²SCAN+rVV10 fit to collinear orders' energies, with a classical Monte Carlo", "program": "The DFT code and UppASD 6.0.2", "known_error": "On insulators in our tests, it came within a quarter of the measured ordering temperature for 8 of 17, and was mostly too high."}, "notes": ["These values belong to the calculated collinear order, which may well not be the real one, and another order would have others.", "The couplings are from the energies of collinear orders, with the relaxed crystal held. 13 runs were made, in cells of up to 160 atoms. The k-meshes have 6 to 12 points.", "The model leaves out anisotropy, which can hold a collinear order against a small gain.", "The Curie–Weiss temperature is much rougher than an ordering temperature, and can have the wrong sign where couplings compete.", "A coupling's neighbours are the number of such pairs that an atom of its first site has, on average.", "With the same couplings, quantum spins S would have mean-field and Curie–Weiss temperatures (S + 1)/S times as large as these classical ones.", "For Cr, Mn, Fe and Ni, r²SCAN's couplings are about 1.2 to 2.2 times too strong (judging by Alaei et al., arXiv:2504.15764). Classical spins order too low, which partly hides that in the temperature.", "An element's sites are numbered as they come in the structure.", "The remaining notes are on the crystal's structure and ground state.", "Without a U, the gap in r²SCAN+rVV10 of a compound with moments on an open d shell can be several times too narrow.", "r²SCAN+rVV10 can choose the wrong magnetic order, or give one to a crystal that really has none."], "caution": "Some of these results are doubtful; see the notes after them.", "values": {"neel_temperature_K": null, "mean_field_temperature_K": null, "curie_weiss_temperature_K": -11, "model_keeps_the_order": false, "magnon_bandwidth_meV": null, "mean_spins_with_what_they_induce_μB": {"Mn1": 5.0, "Mn2": 5.0}, "chief_couplings": [{"pair": "Mn1–Mn2", "distance_Å": 5.34, "neighbours": 2, "spins": "half opposed", "J_meV": 0.0}, {"pair": "Mn1–Mn2", "distance_Å": 6.66, "neighbours": 2, "spins": "opposed", "J_meV": -0.03}, {"pair": "Mn1–Mn2", "distance_Å": 6.66, "neighbours": 2, "spins": "parallel", "J_meV": -0.01}, {"pair": "Mn1–Mn1", "distance_Å": 7.41, "neighbours": 2, "spins": "opposed", "J_meV": 0.03}, {"pair": "Mn1–Mn1", "distance_Å": 8.18, "neighbours": 4, "spins": "half opposed", "J_meV": -0.47}, {"pair": "Mn2–Mn2", "distance_Å": 7.41, "neighbours": 2, "spins": "opposed", "J_meV": -1.74}, {"pair": "Mn2–Mn2", "distance_Å": 8.18, "neighbours": 4, "spins": "half opposed", "J_meV": -0.01}]}, "structure": {"cell": {"a": 7.406, "b": 11.062, "c": 12.046, "beta": 118.79}, "sites": [["Mn", "2a", 0, 0, 0], ["Mn", "2d", 0.5, 0, 0.5], ["C", "4e", 0.0696, 0.142, 0.3814], ["C", "4e", 0.1167, 0.1036, 0.7799], ["C", "4e", 0.1441, 0.2415, 0.6521], ["C", "4e", 0.2222, 0.6322, 0.1047], ["O", "4e", 0.339, 0.5422, 0.5885], ["O", "4e", 0.4784, 0.6602, 0.4449], ["O", "4e", 0.3847, 0.6017, 0.8216], ["N", "4e", 0.0448, 0.063, 0.8397], ["N", "4e", 0.1, 0.1709, 0.0907], ["N", "4e", 0.127, 0.6546, 0.1686], ["N", "4e", 0.2001, 0.1408, 0.714], ["N", "4e", 0.2474, 0.134, 0.4187], ["N", "4e", 0.3206, 0.6145, 0.0543], ["H", "4e", 0.3719, 0.6958, 0.3674], ["H", "4e", 0.3775, 0.598, 0.5397], ["H", "4e", 0.2358, 0.5907, 0.7709], ["H", "4e", 0.4015, 0.035, 0.0836], ["H", "4e", 0.5683, 0.0833, 0.7397], ["H", "4e", 0.5713, 0.7274, 0.4885]], "relaxed_in": "r²SCAN+rVV10", "starting_structure": "a measured one from the Crystallography Open Database"}, "ground_state": {"method": "r²SCAN+rVV10", "program": "dft", "energy_above_hull_meV_per_atom": 230, "magnetic_order": "antiferromagnetic"}, "notes_on_the_results": {"notes": ["They are fitted to E = −Σ J e·e over pairs of unit vectors, so a positive J favours parallel spins. There are 7 couplings, out to 8.2 Å, which take in those of longer bonds. The fit misses the energies by 0.00 meV per spin, where those energies span 2.7 meV per spin. One of the orders lies 0.47 meV per spin below the calculated order.", "All of one atom's couplings add up to: Mn1 −0.03, Mn2 +3.52 meV. In such a sum each counts as positive where it favours this order. In the model, parallel spins lie 2.2 meV per spin above this order, with the structure held.", "Cooled in UppASD, the model ends in a spiral or canted state, 0.49 meV per spin below this order. That gain is 36.1% of the cooled state's energy. In that state the Mn1–Mn1 pairs at 7.41 Å that are opposed in this order have a mean cosine of +1.00, and the Mn1–Mn1 pairs at 8.18 Å that are parallel in this order have a mean cosine of −1.00.", "In a classical Monte Carlo (UppASD) the cooled state orders at 4.1 K, against 14 K in mean field. Since that state isn't the collinear order that was calculated, neither of its temperatures is given as a value. Many other orders have almost the same energy, and the order in which the simulated sample began may only be frozen in, so the Monte Carlo's figure is an upper bound.", "The remaining notes are on the crystal's structure and ground state.", "The crystal's relaxation moved far from the starting structure.", "Its volume ends 8% smaller than in the measured structure from which it began. The calculation leaves out thermal and zero-point expansion."]}, "run_times": {"this_property": ["r²SCAN+rVV10 single point, 13 runs (spin-polarised): from 14 s (80 atoms, 12 k-points) to 41 s (160 atoms, 6 k-points) on 16 vCPUs (AMD EPYC), summing to 5.7 min.", "UppASD, classical Heisenberg Monte Carlo temperature scan with the model's ground state (8 spins and 48 couplings per cell, supercells of some thousands of spins): 36 s on 16 vCPUs (AMD EPYC).", "Together these used 1.7 vCPU-hours."]}}